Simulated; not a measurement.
{"formula": "BaSnO3", "space_group": "Pm-3m", "property": "relaxed structure and formation energy", "method": {"name": "r²SCAN", "program": "dft", "known_error": "On oxides and halides in our tests, it missed measured formation enthalpies by 0.07 eV per atom and volumes by 1% on average. Its competing phases and elements may have used one too. Put on one zero, their energies agreed within 0.13 meV per atom in nine of ten, but about one magnetic run in fifty ended in another state."}, "notes": ["A learned potential took the relaxation's first steps, and DFT finished it. No distortion of lower symmetry was looked for, except any that an order of spins or orbitals brings, so the crystal may be unstable against one.", "The values with spin–orbit coupling rest on a further run, with no atom moved. All the others leave it out.", "The hull is built from a list of measured and predicted phases of these elements, in the same method. Most of those were relaxed by a learned potential and then loosely by DFT, which in a few left the potential's cell as it was.", "The formation energy is relative to bcc Ba, grey Sn and O₂ molecules.", "The gap of an oxide of Zn, Cd, In or tetravalent Sn in r²SCAN is often half the real one."], "structure": {"cell": {"a": 4.131}, "sites": [["Ba", "1a", 0, 0, 0], ["Sn", "1b", 0.5, 0.5, 0.5], ["O", "3c", 0, 0.5, 0.5]], "relaxed_in": "r²SCAN", "before_relaxation": {"source": "a calculated one from the Open Quantum Materials Database", "space_group": "Imma", "cell": {"a": 5.861, "b": 8.279, "c": 5.88}, "sites": [["Ba", "4e", 0, 0.25, 0.4993], ["Sn", "4a", 0, 0, 0], ["O", "4e", 0, 0.25, 0.9758], ["O", "8g", 0.25, 0.012, 0.25]]}}, "values": {"formation_energy_eV_per_atom": -2.463, "energy_above_hull_meV_per_atom": 0, "cohesive_energy_eV_per_atom": 5.23, "band_gap_eV": 1.57, "gap_is_direct": false, "least_direct_gap_eV": 2.04, "density_g_per_cm3": 7.16, "volume_Å3_per_atom": 14.1, "magnetic_order": "none", "formation_energy_with_spin_orbit_eV_per_atom": -2.458, "band_gap_with_spin_orbit_eV": 1.57, "least_direct_gap_with_spin_orbit_eV": 2.0, "dimensions_of_bonding": 3, "is_polar": false, "nearest_neighbours_Å": {"Sn–O": 2.07, "Ba–O": 2.92}, "neighbours": {"Ba": "12 O at 2.92 Å [BaO₁₂ cuboctahedron]", "Sn": "6 O at 2.07 Å [SnO₆ octahedron]", "O": "2 Sn at 2.07 Å (180° apart) and 4 Ba at 2.92 Å"}, "shortest_distances_of_other_pairs_Å": {"Ba–Sn": 3.58}, "lowest_mixture_of_other_formulas": [{"formula": "Ba4Sn3O10", "space_group": "I4/mmm", "share_of_atoms": 0.85, "formation_energy_eV_per_atom": -2.526, "structure_is_by_analogy": true}, {"formula": "SnO2", "space_group": "P4_2/mnm", "share_of_atoms": 0.15, "formation_energy_eV_per_atom": -1.869, "structure_is_from": "the Materials Project"}], "energy_above_that_mixture_meV_per_atom": -36}, "measured": ["Measured at an unlisted temperature: a = 4.108 Å (Megaw, Proceedings of the Physical Society, London 58, 133, 1946; COD 1538370). Cells that old were often given in kX units, and so may be 0.2% too short. The relaxed volume is 1.7% larger.", "The measured band gap is 3.17 eV, an indirect gap, at 5 K, by optical absorption, on a single crystal, taken here to be of the form with space group Pm-3m (Galazka et al., Journal of Physics: Condensed Matter, 2017).", "The measured least direct gap is 3.57 eV, an onset not corrected for exciton binding, at 300 K, by electron energy-loss spectroscopy, on a single crystal (Aggoune et al., arXiv:2105.07817, 2021).", "The measured electron mass is about 0.19 mₑ (quoted by Aggoune et al., arXiv:2105.07817, 2021).", "The measured bulk modulus is 176 GPa, at room temperature, by x-ray diffraction under pressure, on a powder (Phelan et al., Journal of Solid State Chemistry, 2018).", "The measured isotropic Young's modulus is 244 GPa, at 95% of the theoretical density, on a polycrystal (Maekawa et al., Journal of Alloys and Compounds, 2005).", "The measured longitudinal speed of sound is 6.37 km/s, at 95% of full density, at room temperature, by ultrasonic pulse-echo, on a polycrystal (Maekawa, thesis, 2008).", "The measured transverse speed of sound is 3.81 km/s, at 95% of the theoretical density, at room temperature, by ultrasonic pulse-echo, on a sintered polycrystal (Maekawa, thesis, 2008).", "The measured Debye temperature is 522 K, at 95% of full density, from the speeds of sound, on a polycrystal (Maekawa, thesis, 2008).", "The measured thermal conductivity of the lattice is 13.2 W/(m K), at 300 K, by the 3ω method, on a single crystal (quoted by Chen et al., The Journal of Physical Chemistry C, 2018).", "The measured electronic permittivity is about 4.3, for light of 0.75 eV, at room temperature, by spectroscopic ellipsometry, on a single crystal (Luo et al., arXiv:1204.4657, 2012).", "The measured quadrupole coupling of its O atoms is 6.1 MHz, for ¹⁷O, by nuclear magnetic resonance (quoted by Kinyanjui et al., Journal of Materials Chemistry A, 2016).", "A measured gap includes the effects of vibrations and of spin–orbit coupling, which usually narrow it, and an optical one is lower again by the exciton's binding. Where the gap is indirect, a value that isn't said to be direct or indirect may be the lowest direct gap.", "Measured: band gap 3.0 eV (cubic perovskite, indirect, approximate).", "Measured: band gap 3.1 eV (perovskite).", "Measured: density 7.23 g/cm³ (calculated from lattice parameter).", "Measured: density 7.24 g/cm³.", "Measured: density 7.23 g/cm³ (cubic, calculated from lattice constant).", "Measured: smallest direct gap 3.5 eV (single crystal, onset of direct absorption, approximate, ellipsometry).", "Measured: smallest direct gap 3.1 eV (cubic perovskite, single crystal, optical transmission).", "Measured: volume 13.87 Å³/atom (diffraction)."], "notes_on_the_results": {"notes": ["The crystal's relaxation began in space group Imma with 10 atoms in the primitive cell, and ended within 0.03 Å of the higher symmetry of space group Pm-3m.", "Through its 12 O, Ba shares faces with 6 Ba and 8 Sn, and corners with 12 Ba. Through its 6 O, Sn shares faces with 8 Ba, and corners with 6 Sn (Sn–O–Sn 180°).", "No other structure of this formula was found to lie lower.", "The relaxed crystal is itself among the listed phases, one from the Materials Project, and the Materials Project or the COD lists a sample in its space group.", "No moments survive from a start with parallel spins.", "The band gap is indirect, from R to Γ. The least direct gap lies at Γ."]}, "run_times": {"relaxation_and_ground_state": ["The learned potential PET-MAD, first guess at the structure, which DFT may not use (10 atoms): 14 s on 4 vCPUs (Intel Xeon).", "r²SCAN single point, 4 runs: from 4 s (5 atoms, 9×9×9 k-mesh) to 11 s (10 atoms, 4×4×4 k-mesh, spin-polarised) on 4 vCPUs (AMD EPYC), summing to 24 s.", "r²SCAN relaxation, 2 runs: 5 s (5 atoms, 128 k-points, 2 steps) and 13 s (10 atoms, 4×4×4 k-mesh, 6 steps) on 4 vCPUs (AMD EPYC).", "r²SCAN relaxation (10 atoms, 300 k-points, 2 steps): 6 s on 16 vCPUs (AMD EPYC).", "r²SCAN single point with band energies, 2 runs (5 atoms, 128 k-points): 5 s (bands at 4 k-points) and 7 s (bands at 49 k-points) on 4 vCPUs (AMD EPYC).", "r²SCAN+SOC single point with band energies (5 atoms, 5×5×5 k-mesh, bands at 8 k-points): 6 s on 4 vCPUs (AMD EPYC).", "Together these used 6.5 vCPU-minutes."]}}